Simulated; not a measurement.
{"formula": "Mn4Ni15Al", "space_group": "P4/mmm", "property": "relaxed structure and formation energy", "method": {"name": "r²SCAN", "program": "dft", "known_error": "On magnetic metals in our tests, it missed measured formation enthalpies by 0.08 eV per atom and volumes by 2% on average. Its competing phases and elements may have used any of our builds. Put on one zero, their energies agreed within 0.13 meV per atom in nine of ten, but about one magnetic run in fifty ended in another state."}, "notes": ["A learned potential took the relaxation's first steps, and DFT finished it. No distortion of lower symmetry was looked for, except any that an order of spins or orbitals brings, so the crystal may be unstable against one.", "The hull is built from a list of measured and predicted phases of these elements, in the same method. Most of those were relaxed by a learned potential and then loosely by DFT, which in a few left the potential's cell as it was.", "In our tests the cohesive energies of 22 transition metals missed by 0.4 eV per atom on average, and a compound carries its elements' errors in proportion.", "The states at the Fermi level are averaged over about 0.1 eV.", "A label such as Mn1 counts that element's sites, in the structure's order.", "The formation energy is relative to antiferromagnetic δ-Mn (lower in r²SCAN than its usual form), ferromagnetic fcc Ni and fcc Al.", "Our list of phases has no other structure of this formula, so none was compared.", "r²SCAN can give a metal moments that are too large, or that the real one lacks, and can choose the wrong order."], "values": {"formation_energy_eV_per_atom": -0.245, "energy_above_hull_meV_per_atom": 2, "cohesive_energy_eV_per_atom": 4.56, "band_gap_eV": 0.0, "states_at_fermi_level_per_eV_per_atom": 0.45, "unenhanced_sommerfeld_coefficient_mJ_per_K2_per_mol_of_atoms": 1.07, "density_g_per_cm3": 8.41, "volume_Å3_per_atom": 11.13, "magnetic_order": "ferromagnetic", "kind_of_order_is_decided_in_this_method": true, "net_moment_μB_per_formula_unit": 22.99, "dimensions_of_bonding": 3, "is_polar": false, "nearest_neighbours_Å": {"Ni–Al": 2.49, "Ni–Ni": 2.49, "Mn–Ni": 2.51}, "neighbours": {"Mn1 and Mn2": "12 Ni at 2.51 Å [cuboctahedron]", "Ni1": "8 Ni at 2.49 Å and 4 Al at 2.51 Å [cuboctahedron]", "Ni2, Ni3, Ni4 and Ni6": "4 Mn at 2.51 Å and 8 Ni at 2.50 to 2.51 Å [cuboctahedron]", "Ni5": "8 Ni (2 at 2.49, 2 at 2.50 and 4 at 2.51 Å), 2 Al at 2.49 Å and 2 Mn at 2.51 Å [cuboctahedron]", "Al": "12 Ni (8 at 2.49 and 4 at 2.51 Å) [cuboctahedron]"}, "shortest_distances_of_other_pairs_Å": {"Mn–Al": 3.52, "Mn–Mn": 3.55, "Al–Al": 3.55}, "lowest_mixture_of_other_formulas": [{"formula": "MnNi3", "space_group": "Pm-3m", "share_of_atoms": 0.8, "formation_energy_eV_per_atom": -0.203, "structure_is_from": "the Materials Project"}, {"formula": "Ni3Al", "space_group": "Pm-3m", "share_of_atoms": 0.2, "formation_energy_eV_per_atom": -0.424, "structure_is_from": "the Materials Project"}], "energy_above_that_mixture_meV_per_atom": 2}, "structure": {"cell": {"a": 3.548, "c": 17.677}, "sites": [["Mn", "2g", 0, 0, 0.1989], ["Mn", "2g", 0, 0, 0.3997], ["Ni", "1c", 0.5, 0.5, 0], ["Ni", "2e", 0, 0.5, 0.5], ["Ni", "2h", 0.5, 0.5, 0.1985], ["Ni", "2h", 0.5, 0.5, 0.3996], ["Ni", "4i", 0, 0.5, 0.0986], ["Ni", "4i", 0, 0.5, 0.2992], ["Al", "1a", 0, 0, 0]], "relaxed_in": "r²SCAN", "before_relaxation": {"source": "a calculated one from the Alexandria database", "space_group": "P4/mmm", "cell": {"a": 3.568, "c": 17.781}, "sites": [["Mn", "2g", 0, 0, 0.1993], ["Mn", "2g", 0, 0, 0.3999], ["Ni", "1c", 0.5, 0.5, 0], ["Ni", "2e", 0, 0.5, 0.5], ["Ni", "2h", 0.5, 0.5, 0.1994], ["Ni", "2h", 0.5, 0.5, 0.3999], ["Ni", "4i", 0, 0.5, 0.0998], ["Ni", "4i", 0, 0.5, 0.2997], ["Al", "1a", 0, 0, 0]]}}, "notes_on_the_results": {"notes": ["The relaxed crystal is itself among the listed phases, one from Alexandria."]}, "run_times": {"relaxation_and_ground_state": ["The learned potential PET-OMat, first guess at the structure, which DFT may not use (20 atoms): 6 s on 4 vCPUs (AMD EPYC).", "r²SCAN single point (20 atoms, 50 k-points, spin-polarised): 23 s on 4 vCPUs (Intel Xeon).", "r²SCAN single point, 29 runs (spin-polarised): from 10 s (20 atoms, 256 k-points, light settings) to 3.9 min (80 atoms, 64 k-points, light settings) on 16 vCPUs, summing to 42 min.", "r²SCAN relaxation, 4 runs (spin-polarised): from 54 s (20 atoms, 256 k-points, 5 steps) to 6.4 min (40 atoms, 484 k-points, 7 steps) on 16 vCPUs (Intel Xeon), summing to 11 min.", "r²SCAN single point with band energies (20 atoms, 968 k-points, bands at 130 k-points, spin-polarised): 2.1 min on 16 vCPUs (Intel Xeon).", "Together these used 15 vCPU-hours."]}}